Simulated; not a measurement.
{"formula": "Sc2ZrIr2", "space_group": "P-3m1", "property": "Bader charges", "method": {"name": "r²SCAN, with Bader's analysis of the density", "program": "our DFT code", "known_error": "In our tests on over 100 crystals, our DFT code's and VASP's mean charges of an element differed by 0.01 e in the median, and by about 0.3 e at most, in perchlorates, where our DFT code's match a calculation with all the electrons."}, "notes": ["A Bader charge is not an oxidation state: in a salt it's usually smaller, and in an alloy it also counts how the atoms share the space.", "Our own script averages the atoms' charges, and gives any maximum of the density on a bond between two like atoms of a non-metal or metalloid to those atoms.", "Electrons between the atoms, as in an electride, count as an atom's unless the density has a maximum there.", "The values leave out spin–orbit coupling."], "structure": {"cell": {"a": 4.496, "c": 5.686}, "sites": [["Sc", "2d", "1/3", "2/3", 0.3467], ["Zr", "1a", 0, 0, 0], ["Ir", "2d", "1/3", "2/3", 0.8391]], "relaxed_in": "r²SCAN", "starting_structure": "a calculated one from the Alexandria database"}, "values": {"mean_charges_e": {"Sc": 1.55, "Zr": 1.6, "Ir": -2.35}, "mean_basin_volumes_Å3": {"Sc": 11.7, "Zr": 14.3, "Ir": 30.9}}, "ground_state": {"method": "r²SCAN", "program": "our DFT code", "energy_above_hull_meV_per_atom": 37, "magnetic_order": "none"}, "run_times": {"this_property": ["Our DFT code, r²SCAN single point with Bader charges (5 atoms, 972 k-points): 13 s on 4 vCPUs (AMD EPYC)."]}}